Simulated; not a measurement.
{"formula": "Sc2Sn", "space_group": "Cmcm", "property": "magnetic ground state among collinear orders", "method": {"name": "r²SCAN", "program": "dft", "known_error": "On metals with no moment on V to Ni or in an f shell in our tests, it told rightly whether a magnet has a net moment or is an antiferromagnet in 4 of 7, gave moments to 7 of 18 that have no magnetic order, and made weak magnets' moments several times too large. Its competing phases and elements may have used any of our builds. Put on one zero, their energies agreed within 0.13 meV per atom in nine of ten, but about one magnetic run in fifty ended in another state."}, "notes": ["The moments are spins alone, and a site's is that within a sphere whose radius is about 0.4 of its atom's shortest bond.", "A label such as Sc1 counts that element's sites, in the structure's order.", "The values with spin–orbit coupling rest on a further run, with no atom moved and the spins started along c. All the others leave it out.", "The polarisation is averaged over about 0.1 eV."], "caution": "Some of these results are doubtful; see the notes after them.", "values": {"magnetic_order": "ferromagnetic", "kind_of_order_is_decided_in_this_method": false, "net_moment_μB_per_formula_unit": 0.24, "magnetisation_T": 0.04, "site_moments_μB": {"Sc1": 0.06, "Sc2": 0.11}, "spin_polarisation_at_fermi_level_percent": 40, "with_spin_orbit": {"net_spin_moment_μB_per_formula_unit": 0.24}, "without_it_on_the_same_k_points": {"net_spin_moment_μB_per_formula_unit": 0.24}, "list_of_orders": [{"order": "parallel spins", "energy_meV_per_magnetic_atom": 0}, {"order": "no moments", "energy_meV_per_magnetic_atom": 0.8}]}, "structure": {"cell": {"a": 4.119, "b": 14.816, "c": 4.489}, "sites": [["Sc", "4c", 0, 0.0769, 0.25], ["Sc", "4c", 0, 0.75, 0.25], ["Sn", "4c", 0, 0.3999, 0.25]], "relaxed_in": "r²SCAN", "starting_structure": "a calculated one from the Open Quantum Materials Database"}, "ground_state": {"method": "r²SCAN", "program": "dft", "energy_above_hull_meV_per_atom": 95}, "notes_on_the_results": {"notes": ["By their coarse meshes of k-points, the list's energies can be several meV off.", "Another structure of this formula, one from Alexandria in space group Pnma, lies 52 meV per atom below the crystal.", "The magnetic order is undecided, since the lowest states are too close to rank with confidence. The values are for one of them. DFT often gives a metal weak moments that the real one lacks, so this one's may not be real.", "No state is clearly lower than this one, of those found from seven collinear starts. The list's distances and energies, per Sc, are from rougher runs with fewer k-points, on the structure relaxed from parallel spins. With the two compared states relaxed and with the full k-points, the best other state lies 1.1 meV per Sc higher. One rougher run, whose opposed spins are slight within the atomic spheres, ended 0.1 meV per Sc above parallel spins, and isn't counted among the other states."]}}